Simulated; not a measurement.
{"formula": "CdZnSe2", "space_group": "I-42d", "property": "point defect", "of": {"defect": "Ni on Zn's site"}, "method": {"name": "r²SCAN+rVV10 supercell at one k-point, searched from several starting structures in PBEsol, corrected for its size, and set against HSE06's band edges", "program": "VASP 6.6.1, with our DFT code for the band edges and the permittivity, and pydefect 0.10.1 for the correction", "known_error": "Twenty-nine levels of Ti to Cu, nearly all in tetrahedral semiconductors, were 0.2 eV from measured ones on average, but both in gaps of over 3.5 eV were 0.8 too high; formation energies were 0.5 eV off for Schottky and Frenkel pairs, nearly all in halides, and a like calculation of neutral oxygen vacancies was 0.8 eV off."}, "notes": ["Charges from +4 to −2 were calculated, in a supercell of 48 atoms whose images lie 11.0 Å apart. There, at one mean-value k-point, away from Γ, VASP relaxed 30 defect structures with PBEsol, and then, with r²SCAN+rVV10, the best at each charge that the defect held. A relaxation stops, often at its first step in the second functional, once it is predicted to gain under 4 meV more in the first or 8 meV in the second, and that gain is counted. One that runs out of steps may have up to 50 meV left. The size correction (after Kumagai and Oba) uses a static permittivity of 9.7.", "Where Ni has a partly filled d or f shell, its levels are less sure, since r²SCAN misplaces such a shell.", "The remaining notes are on the crystal's structure and ground state.", "The gap in r²SCAN+rVV10 is typically 20 to 30% too narrow, by our tests."], "caution": "Some of these results are doubtful; see the notes after them.", "structure": {"cell": {"a": 5.895, "c": 11.604}, "sites": [["Cd", "4a", 0, 0, 0], ["Zn", "4b", 0, 0, 0.5], ["Se", "8d", 0.278, 0.25, 0.125]], "relaxed_in": "r²SCAN+rVV10", "starting_structure": "a calculated one from the Alexandria database"}, "values": {"host_band_gap_eV": 1.9, "stable_charges": [1, 0, -1], "transition_levels": [{"charges": "+1/0", "above_valence_band_eV": 0.29, "below_conduction_band_eV": 1.61}, {"charges": "0/-1", "above_valence_band_eV": 1.81, "below_conduction_band_eV": 0.09}], "formation_energy_with_fermi_level_at_valence_band_top_eV": {"+2": 0.93, "+1": 0.22, "0": 0.51, "-1": 2.32}, "formation_energy_with_fermi_level_in_mid_gap_eV": 0.51, "growth_for_these_energies": {"favours_the_defect": "most", "chemical_potentials_from_elements_at_0_K_eV": {"Ni": -0.04, "Zn": -0.97}, "in_equilibrium_with": ["solid ZnSe from the Materials Project", "solid NiSe from the Materials Project"]}, "unpaired_electrons": {"+1": 3, "0": 2, "-1": 1}, "capture_of_a_carrier": {"charge_before": 1, "captures": "electron", "zero_phonon_line_eV": 1.61, "relaxation_energy_eV": 0.23, "mean_phonon_energy_meV": 20, "huang_rhys_factor": 11.4, "classical_barrier_to_nonradiative_capture_eV": 2.08, "emission_peak_if_radiative_eV": 1.38, "emission_width_at_300_K_eV": 0.26}}, "ground_state": {"method": "r²SCAN+rVV10", "program": "our DFT code", "energy_above_hull_meV_per_atom": 4, "magnetic_order": "none"}, "notes_on_the_results": {"notes": ["Aligned by the mean electrostatic potential, HSE06's valence-band top lies 0.30 eV below r²SCAN+rVV10's, and its conduction-band bottom 0.25 eV above r²SCAN+rVV10's, whose gap is 1.35 eV with the supercell's settings. Unless it is said below, a deep level stays put while those edges move, so its depth changes by that edge's shift.", "At a charge of 0, with two unpaired electrons and 80% of the atoms' spin on one Ni, it has 4 Se at 2.40 Å, where Zn had 4 Se at 2.45 Å. At a charge of −1, with one unpaired electron and 90% of the atoms' spin on one Ni, it has 4 Se at 2.38 Å, where Zn had 4 Se at 2.45 Å. At a charge of +1, with three unpaired electrons and 59% of the atoms' spin on one Ni, it has 4 Se at 2.36 Å, where Zn had 4 Se at 2.45 Å.", "These energies put the crystal 4 meV per atom above its competing phases of other formulas, which is within the functional's error, so it is taken as level with them, which narrows the chemical potentials' range or fixes them.", "At a charge of +1 the defect can capture an electron from the conduction-band bottom, which frees 1.61 eV. The atoms then move, by 2.9 amu^½ Å in mass-weighted distance, and give 0.23 eV to phonons, so the emission peaks at 1.38 eV. Of that relaxation, 0.08 eV is the correction for the cell's size, mostly for the ions' polarisation beyond it. The motion and its forces are only those within the cell. By the forces that set off that motion, the phonons' mean energy is 20 meV, and so the Huang–Rhys factor is 11. That makes the band 0.16 eV wide at half its height in the cold, and 0.26 eV at 300 K. The two states' parabolas cross 2.1 eV up, which is the classical barrier to capture without light. Any error in HSE06's gap passes into these energies. Stiff modes rule the phonons' mean energy, so the Huang–Rhys factor is a lower bound. This isn't the light of a transition within Ni's own d or f shells, which wasn't calculated. In our tests in GaN, this method's emission peaks were 0.15 to 0.9 eV too low.", "These numbers aren't settled, and are only for information. With the Fermi level at the valence-band top, the formation energy came out at 2.65 eV at a charge of +4.", "With the Fermi level at the valence-band top, the formation energy is 5.28 eV at a charge of −2. By these runs that charge is never stable, and in a larger cell the defect may not keep it.", "At a charge of +2, where it isn't stable, the last carriers may be the band's own, which only so small a cell holds near the defect. The level (+1/0) lies inside r²SCAN's own valence band, and would leave the gap if it moved with that edge to HSE06's. The level (0/−1) lies inside r²SCAN's own conduction band, and would leave the gap if it moved with that edge to HSE06's. The level (0/−1) lies so near the conduction-band bottom that the charge −1 may not be stable. An electron that might trap itself beside it wasn't sought. Only the nearest neighbours are listed, so longer bonds may be left out."]}, "run_times": {"this_property": ["Our DFT code, r²SCAN single point, 2 runs (8 atoms): 6 s (75 k-points) and 8 s (200 k-points) on 4 vCPUs (AMD EPYC).", "Our DFT code, r²SCAN single point with band energies, 3 runs (8 atoms): from 6 s (75 k-points, bands at 3 k-points) to 10 s (5×5×5 k-mesh, bands at 4 k-points) on 4 vCPUs (AMD EPYC), summing to 26 s.", "Our DFT code, HSE06 single point (8 atoms, 75 k-points): 26 s on 16 vCPUs (AMD EPYC).", "Our DFT code, r²SCAN DFPT Γ-point phonons, permittivity and Born charges with their ground state (8 atoms, 147 k-points, further k-points of its own for the field's response): 54 s on 16 vCPUs (AMD EPYC).", "pydefect, finite-size charge corrections, 35 runs: 2 to 3 s each on 4 vCPUs (AMD EPYC), summing to 82 s.", "Its runs, timed or not, include those on the perfect crystal, and any on an element, but not those behind its hull of competing phases."]}}